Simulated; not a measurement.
{"formula": "TlYIn2O6", "space_group": "R3", "property": "refractive index and optical absorption", "method": {"name": "r²SCAN by independent particles, moved to HSE06's gap, without excitons, local fields, phonons or spin–orbit coupling", "program": "dft", "known_error": "In our tests on 54 crystals with direct gaps over 1.2 eV, it missed the refractive index measured below the gap by 3% on average, while Abbe numbers were about a quarter too high, and absorption near the edge was often only half the measured."}, "notes": ["If p, d or f levels of Tl form a band edge, spin–orbit coupling mixes them, which can brighten a weak or forbidden transition, though not one that parity forbids, and can shrink the spread between polarisations.", "The onsets share the error of HSE06's gap. In our tests on 31 oxides and halides of Zn, Cd, Ga, In, Ge, Sn or Sb, HSE06's gap was nearly always narrower than the measured one, by 0.55 eV on average.", "The remaining notes are on the crystal's structure and ground state.", "The gap of an oxide of Zn, Cd, In or tetravalent Sn in r²SCAN is often half the real one."], "values": {"refractive_index_at_long_wavelengths": 2.09, "electronic_permittivity": 4.38, "refractive_index_at_589_nm": 2.18, "refractive_index_at_589_nm_by_polarisation": {"across c": 2.21, "along c": 2.12}, "birefringence_at_long_wavelengths": 0.081, "birefringence_at_589_nm": 0.093, "abbe_number": 14, "onset_of_direct_absorption_at_1_per_μm_eV": 2.93, "onset_above_band_gap_eV": 0.34, "onset_of_direct_absorption_at_10_per_μm_eV": 3.62, "direct_absorption_at_589_nm_per_μm": 0, "efficiency_of_an_ideal_solar_cell_0.5_μm_thick_by_direct_absorption_percent": 4.9}, "structure": {"cell": {"a": 5.641, "c": 14.733}, "sites": [["Tl", "3a", 0, 0, 0], ["Y", "3a", 0, 0, 0.5009], ["In", "3a", 0, 0, 0.2173], ["In", "3a", 0, 0, 0.7198], ["O", "9b", 0.0484, 0.688, 0.7833], ["O", "9b", 0.0508, 0.3636, 0.2825]], "relaxed_in": "r²SCAN", "starting_structure": "a calculated one from the Alexandria database"}, "ground_state": {"method": "r²SCAN", "program": "dft", "energy_above_hull_meV_per_atom": 41, "magnetic_order": "none"}, "notes_on_the_results": {"notes": ["Every transition is moved up by 0.88 eV, which makes the least direct gap 2.79 eV, as in HSE06. The band gap in HSE06 is 2.60 eV, and without phonons nothing is absorbed between the two.", "The transition across r²SCAN's least direct gap, at Γ, is weak: its Kane energy 2|p|²/m is 0.41 eV, as a mean over polarisations (0.62 across c and 0.00 along c). That is summed over the 2 transitions within about 0.03 eV of the lowest. The first transition at that point whose mean Kane energy is 1 eV or more lies 0.31 eV higher.", "Some polarisation reaches 1 per μm at 2.90 eV, and at 3.07 eV all of them do, a spread of 0.17 eV. By axis, it is first reached at 2.90 eV across c and 3.07 eV along c.", "Up to 10 eV, the mean ε₂, smoothed by 0.1 eV, has peaks of 3.0 at 4.9 eV, 2.8 at 6.2 eV, 4.3 at 8.2 eV and 4.1 at 9.7 eV.", "Sunlight (AM1.5G) offers 5.1 mA/cm² above the band gap of 2.60 eV, of which a film 500 nm thick on a mirror, with no reflection at its front, absorbs 2.4 by direct transitions. With only the radiative loss of a perfect absorber with that gap, a film's efficiency would be 4.9%."]}, "run_times": {"this_property": ["HSE06 single point with band energies (10 atoms, 4×4×4 k-mesh, bands at 1 k-point): 13 s on 16 vCPUs (Intel Xeon).", "r²SCAN single point with independent-particle optics (10 atoms, 5×5×5 k-mesh, 78 bands, k·p interpolation between the k-points): 45 s on 4 vCPUs (Intel Xeon).", "r²SCAN single point with independent-particle optics (10 atoms, 5×5×5 k-mesh, 1 k-point for the optics, 20 empty bands): 17 s on 4 vCPUs (Intel Xeon).", "Together these used 7.6 vCPU-minutes."]}}